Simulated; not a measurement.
{"formula": "SrBi2Ta2O9", "space_group": "Aea2", "property": "relaxed structure and formation energy", "method": {"name": "r²SCAN", "program": "dft", "known_error": "On oxides and halides in our tests, it missed measured formation enthalpies by 0.07 eV per atom and volumes by 1% on average. Its competing phases and elements may have used one too. Put on one zero, their energies agreed within 0.13 meV per atom in nine of ten, but about one magnetic run in fifty ended in another state."}, "notes": ["The values with spin–orbit coupling rest on a further run, with no atom moved. All the others leave it out. In our tests on four compounds of Pb, formation energies lay 0.12 eV per atom below measured enthalpies on average without the coupling, and 0.03 below with it.", "The hull is built from a list of measured and predicted phases of these elements, in the same method. Most of those were relaxed by a learned potential and then loosely by DFT, which in a few left the potential's cell as it was.", "In our tests the cohesive energies of 22 transition metals missed by 0.4 eV per atom on average, and a compound carries its elements' errors in proportion.", "Without spin–orbit coupling, which lowers free atoms of Tl, Pb, Bi and Po, the cohesive energy is too high.", "A label such as O1 counts that element's sites, in the structure's order.", "The formation energy is relative to fcc Sr (ferromagnetic in r²SCAN, unlike the real metal; the moments lower that metal by about 8 meV per Sr atom), rhombohedral Bi, bcc Ta and O₂ molecules."], "values": {"formation_energy_eV_per_atom": -2.596, "energy_above_hull_meV_per_atom": 5, "cohesive_energy_eV_per_atom": 6.01, "band_gap_eV": 2.86, "gap_is_direct": false, "least_direct_gap_eV": 2.87, "density_g_per_cm3": 8.61, "volume_Å3_per_atom": 13.94, "magnetic_order": "none", "formation_energy_with_spin_orbit_eV_per_atom": -2.528, "band_gap_with_spin_orbit_eV": 2.84, "least_direct_gap_with_spin_orbit_eV": 2.86, "dimensions_of_bonding": 3, "is_polar": true, "nearest_neighbours_Å": {"Ta–O": 1.89, "Bi–O": 2.16, "Sr–O": 2.66}, "neighbours": {"Sr": "12 O at 2.66 to 2.87 Å [SrO₁₂ cuboctahedron]", "Bi": "6 O (5 at 2.16 to 2.56 and 1 at 2.97 Å) [1 more O at 3.15 Å]", "Ta": "6 O at 1.89 to 2.10 Å [TaO₆ octahedron, uneven bonds, angles 82 to 100°]", "O1": "2 Ta at 2.10 Å (175° apart) and 4 Sr (1 at 2.72, 2 at 2.78 and 1 at 2.87 Å)", "O2": "1 Ta at 1.89 Å and 2 Bi at 2.32 and 2.97 Å", "O3 and O4": "2 Ta at 1.94 to 2.02 Å (167° apart) and 2 Sr at 2.66 to 2.83 Å", "O5": "4 Bi (2 at 2.16 to 2.17 and 2 at 2.50 to 2.56 Å, the nearest two 119° apart)"}, "shortest_distances_of_other_pairs_Å": {"Sr–Ta": 3.48, "Bi–Ta": 3.67, "Bi–Bi": 3.74, "Ta–Ta": 3.93, "Sr–Sr": 3.94}, "lowest_mixture_of_other_formulas": [{"formula": "Bi4Ta2O11", "space_group": "P-1", "share_of_atoms": 0.607, "formation_energy_eV_per_atom": -2.099, "structure_is_from": "the Materials Project"}, {"formula": "Sr2Ta2O7", "space_group": "Cmcm", "share_of_atoms": 0.393, "formation_energy_eV_per_atom": -3.331, "structure_is_from": "the Materials Project"}], "energy_above_that_mixture_meV_per_atom": -13}, "measured": ["Measured on SrBi2Ta2O9 (Cmc21): band gap 3.94 eV (photoconductivity).", "Measured on SrBi2Ta2O9 (orthorhombic layered perovskite, Cmc21): density 8.785 g/cm³ (theoretical density from lattice constants).", "Measured on SrBi2Ta2O9 (Cmc21): density 8.801 g/cm³ (from XRD lattice parameters).", "Measured: volume 13.74 Å³/atom (diffraction)."], "structure": {"cell": {"a": 5.554, "b": 25.159, "c": 5.585}, "sites": [["Sr", "4a", 0, 0, 0], ["Bi", "8b", 0.0064, 0.2003, 0.1081], ["Ta", "8b", 0.0004, 0.0833, 0.5016], ["O", "4a", 0, 0, 0.4866], ["O", "8b", 0.0113, 0.158, 0.477], ["O", "8b", 0.2385, 0.424, 0.7305], ["O", "8b", 0.2406, 0.0744, 0.7507], ["O", "8b", 0.2455, 0.2501, 0.8035]], "relaxed_in": "r²SCAN", "before_relaxation": {"source": "a calculated one from the Alexandria database", "space_group": "Aea2", "cell": {"a": 5.6, "b": 25.589, "c": 5.632}, "sites": [["Sr", "4a", 0, 0, 0], ["Bi", "8b", 0.0241, 0.2006, 0.1061], ["Ta", "8b", 0.0026, 0.0827, 0.4985], ["O", "4a", 0, 0, 0.4824], ["O", "8b", 0.0432, 0.1565, 0.4773], ["O", "8b", 0.2336, 0.4222, 0.7226], ["O", "8b", 0.2358, 0.0719, 0.7513], ["O", "8b", 0.2373, 0.2511, 0.8124]]}}, "notes_on_the_results": {"notes": ["DFT reaches this structure both by itself and after a learned potential has taken the relaxation's first steps. No distortion of lower symmetry was looked for, except any that an order of spins or orbitals brings, so the crystal may be unstable against one.", "Through its 12 O, Sr shares faces with 4 Sr and 8 Ta, and corners with 4 Sr. Through its 6 O, Bi shares edges with 6 Bi, and corners with 2 Bi (Bi–O–Bi 115°) and 2 Ta. Through its 6 O, Ta shares faces with 4 Sr, and corners with 2 Bi and 5 Ta (Ta–O–Ta 167 to 175°).", "The crystal lies 5 meV per atom above another structure of this formula, a measured one (COD 1525918) in space group Cmc2_1. That structure has a formation energy of −2.601 eV per atom and 13.9 Å³ per atom, and is listed with 28 atoms in its primitive cell. On its own mesh of k-points, that structure's gap is 2.9 eV in r²SCAN.", "No moments survive from a start with parallel spins.", "The band gap is indirect, from the zone-boundary point k = (0.5, 0.5, 0.5) to Γ. The least direct gap lies at Γ. Here k is in the reciprocal axes of the conventional cell.", "Without spin–orbit coupling, a wide gap in r²SCAN of an oxide of Bi is typically within about 10% of the measured edge of absorption."]}, "run_times": {"relaxation_and_ground_state": ["The learned potential PET-MAD, first guess at the structure, which DFT may not use (28 atoms): 29 s on 4 vCPUs (AMD EPYC).", "r²SCAN single point, 3 runs (28 atoms): from 23 s (24 k-points) to 33 s (20 k-points, spin-polarised) on 4 vCPUs (AMD EPYC), summing to 89 s.", "r²SCAN relaxation, 3 runs (28 atoms): from 18 s (24 k-points, 6 steps) to 22 s (100 k-points, 2 steps) on 16 vCPUs (AMD EPYC), summing to 62 s.", "r²SCAN single point with band energies, 2 runs (28 atoms, 32 k-points): 12 s (bands at 16 k-points) and 25 s (bands at 45 k-points) on 16 vCPUs (AMD EPYC).", "r²SCAN+SOC single point with band energies (28 atoms, 24 k-points, bands at 10 k-points): 29 s on 16 vCPUs (AMD EPYC).", "Together these used 42 vCPU-minutes."]}}